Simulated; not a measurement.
{"formula": "Hf2Co2Pt2ZnAl", "space_group": "P-4m2", "property": "Bader charges", "method": {"name": "r²SCAN, with Bader's analysis of the density", "program": "our DFT code", "known_error": "In our tests on over 100 crystals, our DFT code's and VASP's mean charges of an element differed by 0.01 e in the median, and by about 0.3 e at most, in perchlorates, where our DFT code's match a calculation with all the electrons."}, "notes": ["A Bader charge is not an oxidation state: in a salt it's usually smaller, and in an alloy it also counts how the atoms share the space.", "Our own script averages the atoms' charges, and gives any maximum of the density on a bond between two like atoms of a non-metal or metalloid to those atoms.", "Electrons between the atoms, as in an electride, count as an atom's unless the density has a maximum there.", "The values leave out spin–orbit coupling.", "The remaining notes are on the crystal's structure and ground state.", "r²SCAN puts the magnetic metals Cr, Fe and Co too low in energy beside many of their compounds, so one that has been made can seem unstable, most of all where that element is among its competing phases.", "r²SCAN can give a metal moments that are too large, or that the real one lacks, and can choose the wrong order."], "structure": {"cell": {"a": 4.418, "c": 6.239}, "sites": [["Hf", "1a", 0, 0, 0], ["Hf", "1c", 0.5, 0.5, 0.5], ["Co", "2g", 0, 0.5, 0.2505], ["Pt", "2g", 0, 0.5, 0.7444], ["Zn", "1b", 0.5, 0.5, 0], ["Al", "1d", 0, 0, 0.5]], "relaxed_in": "r²SCAN", "starting_structure": "a calculated one from the Open Quantum Materials Database"}, "values": {"mean_charges_e": {"Hf": 1.71, "Co": -0.44, "Pt": -2.23, "Zn": 0.23, "Al": 1.69}, "mean_basin_volumes_Å3": {"Hf": 12.4, "Co": 14.5, "Pt": 24.2, "Zn": 12.4, "Al": 7.2}}, "ground_state": {"method": "r²SCAN", "program": "our DFT code", "energy_above_hull_meV_per_atom": 19, "magnetic_order": "antiferromagnetic"}, "run_times": {"this_property": ["Our DFT code, r²SCAN single point with Bader charges (16 atoms, 360 k-points, spin-polarised): 58 s on 16 vCPUs (AMD EPYC)."]}}